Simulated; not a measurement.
{"formula": "AgCd2GaS4", "space_group": "I-42m", "property": "point defect", "of": {"defect": "F on S's site"}, "method": {"name": "r²SCAN supercell at one k-point, searched from several starting structures in PBEsol, corrected for its size, and set against HSE06's band edges", "program": "VASP 6.6.1, with our DFT code for the band edges and the permittivity, and pydefect 0.10.1 for the correction"}, "notes": ["Charges from +1 to −1 were calculated, in a supercell of 48 atoms whose images lie 10.7 Å apart. There, at one mean-value k-point, away from Γ, VASP relaxed twelve defect structures with PBEsol, and then, with r²SCAN, the best at each charge that the defect held. A relaxation stops, often at its first step in the second functional, once it is predicted to gain under 4 meV more in the first or 8 meV in the second, and that gain is counted. One that runs out of steps may have up to 50 meV left. The size correction (after Kumagai and Oba) uses a static permittivity of 9.0 to 9.2 by axis.", "Only the nearest neighbours are listed, so longer bonds may be left out.", "The remaining notes are on the crystal's structure and ground state.", "r²SCAN puts Cu's and Ag's filled d levels too high, so such a compound's gap is typically 0.6 to 1.1 eV too narrow, and can close."], "caution": "Some of these results are doubtful; see the notes after them.", "values": {"host_band_gap_eV": 2.1, "stable_charges": [1, -1], "transition_levels": [{"charges": "+1/-1", "above_valence_band_eV": 1.89, "below_conduction_band_eV": 0.21}], "formation_energy_with_fermi_level_at_valence_band_top_eV": {"+1": -0.06, "-1": 3.73}, "formation_energy_with_fermi_level_in_mid_gap_eV": 0.99, "growth_for_these_energies": {"favours_the_defect": "most", "chemical_potentials_from_elements_at_0_K_eV": {"F": -3.54, "S": -0.77}, "in_equilibrium_with": ["elemental Ag", "solid CdS from the Materials Project", "solid AgGaS₂ from the Materials Project", "solid GaF₃ from the Materials Project", "solid CdGa₂S₄ from the Materials Project"]}}, "structure": {"cell": {"a": 5.829, "c": 11.036}, "sites": [["Ag", "2a", 0, 0, 0], ["Cd", "4d", 0, 0.5, 0.25], ["Ga", "2b", 0, 0, 0.5], ["S", "8i", 0.2292, 0.2292, 0.3834]], "relaxed_in": "r²SCAN", "starting_structure": "a calculated one from the Alexandria database"}, "ground_state": {"method": "r²SCAN", "program": "our DFT code", "energy_above_hull_meV_per_atom": 1, "magnetic_order": "none"}, "notes_on_the_results": {"notes": ["Aligned by the mean electrostatic potential, HSE06's valence-band top lies 0.46 eV below r²SCAN's, and its conduction-band bottom 0.20 eV above r²SCAN's, whose gap is 1.44 eV with the supercell's settings. Unless it is said below, a deep level stays put while those edges move, so its depth changes by that edge's shift.", "The level (+1/−1) takes more than one electron at once (negative U), and there the charge 0 lies 0.18 eV higher by a hydrogen-like estimate.", "At a charge of +1, it has 1 Ga at 1.88 Å and 1 Cd at 2.40 Å, where S had 1 Ga at 2.29 Å, 2 Cd at 2.54 Å and 1 Ag at 2.58 Å (of which 1 Ag is now 3.67 Å away and 1 Cd is now 3.40 Å away), and lies 0.7 Å off the site. At a charge of −1, it has 1 Ga at 1.83 Å and 1 Ag at 2.76 Å, where S had 1 Ga at 2.29 Å, 2 Cd at 2.54 Å and 1 Ag at 2.58 Å (of which 2 Cd are now 2.81 to 2.84 Å away), and lies 1.0 Å off the site.", "F₂ is taken as no richer than at 1000 K and 1 bar, and all else is at 0 K. With the Fermi level less than 0.06 eV above the valence-band top its energy is below zero, so it would form until it had pushed the Fermi level back.", "Another form of this crystal is 2 meV per atom lower, so this one may be unstable to a distortion that this supercell can't hold."], "on_the_method": {"known_error": "Twenty donors' levels were 0.15 eV from measured ones on average, but the seven deeper than 0.1 eV were 0.4 off and the worst 1.4; formation energies were 0.5 eV off for Schottky and Frenkel pairs, nearly all in halides, and a like calculation of neutral oxygen vacancies was 0.8 eV off."}}, "run_times": {"this_property": ["Our DFT code, r²SCAN single point (8 atoms, 75 k-points): 6 s on 4 vCPUs (AMD EPYC).", "Our DFT code, HSE06 single point with band energies (8 atoms, 75 k-points, bands at 2 k-points): 48 s on 16 vCPUs (AMD EPYC).", "Our DFT code, r²SCAN single point with band energies (8 atoms, 5×5×5 k-mesh, bands at 4 k-points): 8 s on 4 vCPUs (AMD EPYC).", "Our DFT code, r²SCAN DFPT Γ-point phonons, permittivity and Born charges with their ground state (8 atoms, 147 k-points, further k-points of its own for the field's response): 43 s on 16 vCPUs (AMD EPYC).", "pydefect, finite-size charge corrections, 10 runs: 2 s each on 4 vCPUs (AMD EPYC), summing to 20 s.", "Its runs, timed or not, include those on the perfect crystal, and any on an element, but not those behind its hull of competing phases."]}}